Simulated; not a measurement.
{"formula": "SrSiO3", "space_group": "P2_1/c", "property": "point defect", "of": {"defect": "Li on Sr's site", "site": ["Sr", "4e", 0.2151, 0.0994, 0.1256]}, "method": {"name": "r²SCAN supercell at one k-point, searched from several starting structures in PBEsol, corrected for its size, and set against HSE06's band edges", "program": "VASP 6.6.1, with our DFT code for the band edges and the permittivity, and pydefect 0.10.1 for the correction", "known_error": "Twenty-four acceptors' levels were 0.26 eV from measured ones on average, and mostly too deep, and localised holes were up to 0.8 eV too deep; formation energies were 0.5 eV off for Schottky and Frenkel pairs, nearly all in halides, and a like calculation of neutral oxygen vacancies was 0.8 eV off."}, "notes": ["The remaining notes are on the crystal's structure and ground state.", "The measured crystal that matches it was made under high pressure, and may be only metastable at normal pressure.", "A real form can lie above another if it is made at high pressure or temperature. DFT can also misrank two forms, as r²SCAN puts rutile above anatase, and hcp Co above bcc.", "The gap in r²SCAN is typically 20 to 30% too narrow, by our tests."], "caution": "Some of these results are doubtful; see the notes after them.", "structure": {"cell": {"a": 7.476, "b": 6.079, "c": 13.487, "beta": 117}, "sites": [["Sr", "4e", 0.2151, 0.0994, 0.1256], ["Sr", "4e", 0.2565, 0.5907, 0.3404], ["Si", "4e", 0.1586, 0.0881, 0.4081], ["Si", "4e", 0.4505, 0.6498, 0.1183], ["O", "4e", 0.0122, 0.6163, 0.8529], ["O", "4e", 0.0564, 0.176, 0.8997], ["O", "4e", 0.3072, 0.0898, 0.3441], ["O", "4e", 0.318, 0.0596, 0.5422], ["O", "4e", 0.3979, 0.629, 0.5471], ["O", "4e", 0.4333, 0.6737, 0.2312]], "relaxed_in": "r²SCAN", "starting_structure": "a measured one from the Crystallography Open Database"}, "values": {"host_band_gap_eV": 6.51, "stable_charges": [0, -1], "further_charges_may_be_stable": true, "transition_levels": [{"charges": "0/-1", "above_valence_band_eV": 1.59, "below_conduction_band_eV": 4.92, "kind": "hole localised at the defect"}], "formation_energy_with_fermi_level_at_valence_band_top_eV": {"+1": 2.36, "0": 1.93, "-1": 3.52}, "formation_energy_with_fermi_level_in_mid_gap_eV": 0.27, "growth_for_these_energies": {"favours_the_defect": "most", "chemical_potentials_from_elements_at_0_K_eV": {"Li": -3.11, "Sr": -6.03}, "in_equilibrium_with": ["O₂ gas at 1000 K and 1 bar", "solid Li₂Si₂O₅ from the Materials Project"]}, "unpaired_electrons": {"0": 1, "-1": 0}, "capture_of_a_carrier": {"charge_before": 0, "captures": "electron", "zero_phonon_line_eV": 4.91, "relaxation_energy_eV": 1.64, "mean_phonon_energy_meV": 66, "huang_rhys_factor": 24.8, "classical_barrier_to_nonradiative_capture_eV": 1.64, "emission_peak_if_radiative_eV": 3.28, "emission_width_at_300_K_eV": 0.84}}, "ground_state": {"method": "r²SCAN", "program": "our DFT code", "energy_above_hull_meV_per_atom": 26, "magnetic_order": "none"}, "notes_on_the_results": {"notes": ["Charges from +1 to −1 were calculated, in a supercell of 80 atoms whose images lie 9.6 Å apart. There, at one mean-value k-point, away from Γ, VASP relaxed ten defect structures with PBEsol, and then, with r²SCAN, the best at each charge that the defect held. A relaxation stops, often at its first step in the second functional, once it is predicted to gain under 4 meV more in the first or 8 meV in the second, and that gain is counted. One that runs out of steps may have up to 50 meV left. The size correction (after Kumagai and Oba) uses a static permittivity of 7.5 to 10.2 by axis. Of two sites it is on the one that is lowest at a charge of −1, by 0.16 eV in PBEsol. Its other charges were started only there, and on another site its levels may differ.", "Aligned by the mean electrostatic potential, HSE06's valence-band top lies 0.81 eV below r²SCAN's, and its conduction-band bottom 0.22 eV above r²SCAN's, whose gap is 5.48 eV with the supercell's settings. Unless it is said below, a deep level stays put while those edges move, so its depth changes by that edge's shift.", "At the level (0/−1) the hole is localised on a pair of O that were 3.16 Å apart. Its energy is taken from the orbital that it empties, in the distorted cell with that orbital filled, since r²SCAN would spread it out, and moves with the valence-band top from r²SCAN to HSE06. It isn't known whether the defect can turn positive, since no starting structure put a second hole into the first one's distortion.", "At a charge of −1, it has 3 O at 1.90 to 2.05 Å, where Sr had 8 O at 2.50 to 3.05 Å (of which 5 O are now 3.07 to 3.34 Å away), and lies 0.7 Å off the site. At a charge of 0 the defect has the localised hole. It is shared by two O, which close from 3.16 to 2.45 Å and hold 55% and 34% of its orbital.", "At a charge of +1 it or the atoms near it can rearrange, but the best such structure that was found misses being stable by 0.44 eV where it comes nearest: it has 3 O at 1.92 to 2.00 Å, where Sr had 8 O at 2.50 to 3.05 Å (of which 5 O are now 2.95 to 3.73 Å away), and lies 0.8 Å off the site, and one O atom has moved 1.2 Å off its site, and two O have formed a bond of 1.53 Å.", "At a charge of 0 the defect can capture an electron from the conduction-band bottom, which frees 4.91 eV. The atoms then move, by 3.6 amu^½ Å in mass-weighted distance, and give 1.64 eV to phonons, so the emission peaks at 3.28 eV. Of that relaxation, 0.41 eV is the correction for the cell's size, mostly for the ions' polarisation beyond it. The motion and its forces are only those within the cell. By the forces that set off that motion, the phonons' mean energy is 66 meV, and so the Huang–Rhys factor is 25. That makes the band 0.78 eV wide at half its height in the cold, and 0.84 eV at 300 K. The two states' parabolas cross 1.6 eV up, which is the classical barrier to capture without light. Any error in HSE06's gap passes into these energies. Stiff modes rule the phonons' mean energy, so the Huang–Rhys factor is a lower bound. The electron is taken from its band's edge, though by this method it first traps itself in this crystal, by perhaps 0.17 eV, which would lower the zero-phonon line by as much. In our tests in GaN, this method's emission peaks were 0.15 to 0.9 eV too low.", "By this method a hole also traps itself in the perfect crystal, by 1.01 eV, so no more than the rest of its depth binds it to the defect.", "O₂ is taken as no richer than at 1000 K and 1 bar, and all else is at 0 K. With the Fermi level less than 2.99 eV below the conduction-band bottom its energy is below zero, so it would form until it had pushed the Fermi level back.", "Only the nearest neighbours are listed, so longer bonds may be left out. HSE06 often makes so wide a gap too narrow, by a few tenths of an eV or, in the widest, by over 2 eV, so levels may lie further from one edge or both than is given, and one just inside the true gap may be missed. The edges' error also passes into the formation energies of charged states, and of those with a shallow or localised carrier.", "The remaining notes are on the crystal's structure and ground state.", "The crystal lies 26 meV per atom above another structure of this formula, a measured one (COD 2006166) in space group C2/c."]}, "run_times": {"this_property": ["Our DFT code, r²SCAN single point (40 atoms, 18 k-points): 12 s on 4 vCPUs (AMD EPYC 9R45).", "Our DFT code, HSE06 single point with band energies (40 atoms, 12 k-points, bands at 1 k-point): 93 s on 16 vCPUs (Intel Xeon).", "Our DFT code, r²SCAN single point with band energies (40 atoms, 36 k-points, bands at 4 k-points): 27 s on 4 vCPUs (Intel Xeon 6975P-C).", "Our DFT code, r²SCAN DFPT Γ-point phonons, permittivity and Born charges with their ground state (40 atoms, 18 k-points, further k-points of its own for the field's response): 2.2 min on 16 vCPUs (AMD EPYC).", "pydefect, finite-size charge corrections, 20 runs: 2 to 4 s each on 4 vCPUs, summing to 48 s.", "Its runs, timed or not, include those on the perfect crystal, and any on an element, but not those behind its hull of competing phases."]}}